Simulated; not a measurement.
{"formula": "Cs2Mn(SO4)2·6H2O", "space_group": "P2_1/c", "property": "a calculation that gave no result", "of": {"calculation": "magnetocrystalline anisotropy", "settings": {"functional": "r2SCAN", "self-consistent": false}}, "method": {"name": "magnetocrystalline anisotropy, for the crystal as relaxed in r²SCAN+U (U = 1.7 eV on Mn)", "program": "dft"}, "notes": ["The remaining notes are on the crystal's structure and ground state.", "In our tests on oxides of divalent Mn or Ni, the gap in r²SCAN with a U was mostly too narrow, by up to 1.8 eV.", "r²SCAN+U can choose the wrong magnetic order, or give one to a crystal that really has none."], "caution": "The crystal's structure or ground state is in some doubt; see the notes after the results.", "structure": {"cell": {"a": 6.389, "b": 12.954, "c": 9.385, "beta": 107.09}, "sites": [["Cs", "4e", 0.3546, 0.1439, 0.6327], ["Mn", "2a", 0, 0, 0], ["H", "4e", 0.025, 0.6869, 0.6576], ["H", "4e", 0.0796, 0.6012, 0.7814], ["H", "4e", 0.0897, 0.1314, 0.2425], ["H", "4e", 0.3209, 0.1026, 0.2188], ["H", "4e", 0.3182, 0.6439, 0.5206], ["H", "4e", 0.3444, 0.5659, 0.4015], ["S", "4e", 0.2615, 0.6442, 0.1023], ["O", "4e", 0.0008, 0.1139, 0.8237], ["O", "4e", 0.0614, 0.681, 0.1374], ["O", "4e", 0.1647, 0.1148, 0.1682], ["O", "4e", 0.2012, 0.5783, 0.968], ["O", "4e", 0.3041, 0.5702, 0.4944], ["O", "4e", 0.3983, 0.5825, 0.2299], ["O", "4e", 0.3917, 0.7339, 0.0797]], "relaxed_in": "r²SCAN+U (U = 1.7 eV on Mn)", "starting_structure": "a measured one from the Crystallography Open Database"}, "ground_state": {"method": "r²SCAN+U", "program": "dft", "energy_above_hull_meV_per_atom": 0, "magnetic_order": "ferromagnetic", "kind_of_order_is_decided_in_this_method": false}, "notes_on_the_results": {"notes": ["The anisotropy is not settled, since second variation comes out unstable, and self-consistent runs alone aren't made for an order of so low a symmetry. The finest k-mesh has 12 points, with a smearing of 0.05 eV. An unstable response may be the method's fault, or the calculated collinear order may be no minimum.", "The remaining notes are on the crystal's structure and ground state.", "The magnetic order is undecided, since the lowest states are too close to rank with confidence.", "The gap depends on the order: in r²SCAN+U and on the same k-points, another state, with opposed spins and no net moment, has a gap that is 0.07 eV wider."]}, "run_times": {"this_calculation": ["r²SCAN single point with force-theorem magnetic anisotropy, stopped by an error, 3 runs (62 atoms, 12 k-points, spin-polarised): 97 s to 3.2 min each on 16 vCPUs (AMD EPYC), summing to 6.6 min.", "r²SCAN single point (62 atoms, 12 k-points, spin-polarised): 38 s on 16 vCPUs (AMD EPYC).", "pymatgen, Ewald sums of magnetic dipoles: 2 s on 4 vCPUs (AMD EPYC).", "Together these used 1.9 vCPU-hours."]}}